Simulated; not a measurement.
{"formula": "LiSr2ReO6", "space_group": "Fm-3m", "property": "effective masses", "method": {"name": "r²SCAN without spin–orbit coupling or phonons, as the bare bands' conductivity masses, averaged over each edge's carriers at 300 K", "program": "The DFT code and BoltzTraP2 26.3.1", "known_error": "In our tests against HSE06 with spin–orbit coupling, r²SCAN's mean masses were 8% off for the electrons of 12 semiconductors and 13% off for the holes of nine, which were mostly too light."}, "notes": ["The distance to the next band is the least at one k-point, among the states within 0.1 eV of the edge.", "Spin–orbit coupling on its heavy atoms can change the masses markedly.", "The remaining notes are on the crystal's structure and ground state.", "A real form can lie above another if it is made at high pressure or temperature. DFT can also misrank two forms, as r²SCAN puts rutile above anatase, and hcp Co above bcc.", "The gap in r²SCAN is typically 20 to 30% too narrow, by our tests."], "caution": "The crystal's structure or ground state is in some doubt; see the notes after the results.", "values": {"electron_mass_mₑ": 1.0, "electron_density_of_states_mass_mₑ": 2.6, "effective_density_of_conduction_states_at_300_K_per_cm3": 1.1e+20, "conduction_bottom_at": "X", "distance_to_the_next_conduction_band_eV": 0.86, "hole_mass_mₑ": 2.2, "hole_density_of_states_mass_mₑ": 6.2, "effective_density_of_valence_states_at_300_K_per_cm3": 3.9e+20, "valence_top_at": "Γ", "distance_to_the_next_valence_band_eV": 0.0}, "structure": {"cell": {"a": 7.848}, "sites": [["Li", "4a", 0, 0, 0], ["Sr", "8c", 0.25, 0.25, 0.25], ["Re", "4b", 0.5, 0.5, 0.5], ["O", "24e", 0.2618, 0, 0]], "relaxed_in": "r²SCAN", "starting_structure": "a calculated one from the Materials Project"}, "ground_state": {"method": "r²SCAN", "program": "dft", "energy_above_hull_meV_per_atom": 7, "magnetic_order": "none"}, "notes_on_the_results": {"notes": ["Three bands meet at the valence top.", "The remaining notes are on the crystal's structure and ground state.", "The crystal lies 7 meV per atom above another structure of this formula, one from the Materials Project in space group I4/m."]}, "run_times": {"this_property": ["r²SCAN single point with band energies, 4 runs (10 atoms, 4×4×4 k-mesh): from 4 s (bands at 1 k-point) to 17 s (bands at 169 k-points) on 4 vCPUs (AMD EPYC), summing to 42 s.", "r²SCAN single point with band energies, 2 runs (10 atoms, 4×4×4 k-mesh, bands at 320 k-points): 9 s each on 16 vCPUs (AMD EPYC).", "BoltzTraP2, band interpolation and Boltzmann transport (10 atoms, 6 bands, 285 irreducible k-points): 7 s on 4 vCPUs (AMD EPYC).", "Together these used 8.1 vCPU-minutes."]}}